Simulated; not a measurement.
{"formula": "Zr4SiN2", "space_group": "Cmcm", "property": "Bader charges", "method": {"name": "r²SCAN, with Bader's analysis of the density", "program": "our DFT code", "known_error": "In our tests on over 100 crystals, our DFT code's and VASP's mean charges of an element differed by 0.01 e in the median, and by about 0.3 e at most, in perchlorates, where our DFT code's match a calculation with all the electrons."}, "notes": ["Sites are numbered by element in the order of the structure's list, and are given only where an element's atoms differ by 0.05 e or more.", "A Bader charge is not an oxidation state: in a salt it's usually smaller, and in an alloy it also counts how the atoms share the space.", "Our own script averages the atoms' charges, and gives any maximum of the density on a bond between two like atoms of a non-metal or metalloid to those atoms.", "Electrons between the atoms, as in an electride, count as an atom's unless the density has a maximum there."], "structure": {"cell": {"a": 3.429, "b": 10.951, "c": 11.455}, "sites": [["Zr", "4a", 0, 0, 0], ["Zr", "4c", 0, 0.425, 0.25], ["Zr", "8f", 0, 0.2677, 0.6082], ["Si", "4c", 0, 0.1073, 0.25], ["N", "8f", 0, 0.3659, 0.0623]], "relaxed_in": "r²SCAN", "starting_structure": "a calculated one from the Alexandria database"}, "values": {"mean_charges_e": {"Zr": 1.46, "Si": -1.94, "N": -1.95}, "charges_of_unlike_sites_e": {"Zr1": 1.67, "Zr2": 1.18, "Zr3": 1.5}, "mean_basin_volumes_Å3": {"Zr": 14.4, "Si": 24.0, "N": 12.9}}, "ground_state": {"method": "r²SCAN", "program": "our DFT code", "energy_above_hull_meV_per_atom": 67, "magnetic_order": "none"}, "run_times": {"this_property": ["Our DFT code, r²SCAN single point with Bader charges (14 atoms, 450 k-points): 13 s on 16 vCPUs (AMD EPYC)."]}}